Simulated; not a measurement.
{"film": "Mo", "face": "Mo(110)", "precursor": "MoO2(acac)2", "co_reactants": ["O2"], "abbreviations": {"Hacac": "acetylacetone (enol), C5H8O2", "acac": "acetylacetonate, C5H7O2"}, "about": "A calculated cycle of thermal atomic layer deposition (ALD), in growth on one face of the film itself, so it says nothing of nucleation on another material. Its values are calculated, and use a measurement only where they say so. The precursor and the process may never have been tried, and volatility wasn't calculated. * marks an adsorbed species, (g) a gas and (s) a solid. Formulas show which atoms are joined, and no multiple bonds.", "caveat": "In rev-vdW-DF2's tests of this slab with Cl, CO and an adatom, a finer k-mesh than the energies' moved an energy of adsorption by up to 0.03 eV (1.5%), a wider cell (where the site was the same) by 0.02 eV (0.8%), and more held layers by 0.02 eV (0.9%), where the percentages are of those energies' mean size.", "series": ["Thermal ALD on Mo(110) with O2, in which the metal's precursor changes", "Thermal ALD on Mo(110) from MoO2(acac)2, in which the co-reactant changes", "Thermal ALD from MoO2(acac)2 and O2, in which the film or its face changes"], "conditions": "MoO2(acac)2 at 10 Pa for 2 s, then O2 at 100 Pa for 10 s, each followed by 5 s in vacuum.", "method": {"slab": "The slab was cut from the crystal at rev-vdW-DF2's lattice (a = 3.149 Å), and is 6.7 Å thick, with its lowest 50% of atoms held.", "dft": "Plane-wave PAW DFT in our DFT code. Each adsorbed fragment and each step was calculated alone on a slab about 11 to 14 Å wide. Learned potentials proposed poses and paths, and rev-vdW-DF2 gave the structures and the adsorbates' harmonic vibrations. r²SCAN+rVV10, optB88-vdW and RPBE are single points on those. optB88-vdW is close kin to rev-vdW-DF2, so their agreement shows little. RPBE has no dispersion, and can leave a molecule unbound on those structures, which acts as a false barrier to its landing, so its kinetics means little for bulky precursors.", "network": "The steps were listed by rule: the loss of each ligand, the scissions of small fragments, chosen transfers of H and of ligands, and the ways to volatile products. A step outside that list may be faster. A metal complex or silane that any of our cycles doses is taken only in the pose in which it lands, even where a step makes it on the face. Some have a form that is lower by 0.2 to about 2 eV, so such a step can be far too slow. A larger ligand breaks down only by the one or two routes that a rough search with the learned potential PET-MAD found easiest, and takes H in one order. That choice matters: for one Ru precursor, adding other cycles' carbon fragments cut the growth 7 to 600 times, and the precursor's own deposition thousands of times.", "rates": "Harmonic transition-state theory, on the adsorbates' own modes less a saddle's lowest, with those under 50 cm⁻¹ raised to that, and ideal gases with their full entropy. There's no tunnelling, and equivalent paths count once. Diffusion and a molecule's landing in its adsorbed state are assumed to have no barrier. An atom joins or leaves a solid, with no barrier, as a bare adatom. On a flat face a lone one usually lies well above the solid, so the last ligand may leave more easily at a real step or island. A metal atom can also do so with one of the face's O, as at a kink, and in a further run with one halogen. Either can give etching, which may or may not be real. Where DFT's layers of a compound film's own elements, or of Al or Zn, gather into islands, atoms also pass straight between those and the solids, which can speed etching as well as growth, though a step's values are a lone adatom's. Other atoms first have to leave theirs.", "simulation": "Our own mean-field rate equations, with 15 sites a nm² and nothing fitted to measurements, ran from the clean face for up to 100 cycles. Residues can go on building up for thousands, so even a growth that isn't marked as still changing may later fall, or stop. By-products never return, one with a metal, Si or B but no C or H leaves no faster than its vapour pressure in that functional allows (where it isn't also a reactant, and the calculated solids and 100 Pa of O2 can make it up; RPBE's is often many powers of ten above the others', and can give false etching), and the face keeps its structure. In a cycle, residues stay on top and block the face, and a solid that their chemical potentials favour is only noted. The precursor was also run by itself, on the steps that all its cycles on this face share, and once more with its metal's carbides, nitrides, oxides and phosphides free to grow and one atomic layer of the film within reach. Any carbon of its own can also become graphite, with no barrier, in a third such run, and in no other. In those three its own O, and its N except on a nitride, are crowded as its other fragments are. No other solid has a surface of its own, so the model can miss the growth of an oxide that ends a real window. The cycles ended sooner only where they repeated exactly, or were very slow to integrate. Any others are marked as still changing if their deposit varied by over 5% plus 0.005 atoms a nm² in the last 30, unless they swing. A swing's mean can depend on the time steps. Bare foreign adatoms that are under 1e-20 a site name no solid, unless the face also holds islands of them, or bare carbon chains.", "crowding": "A fragment's binding weakens as in DFT's layers of it, or of one with the same two or more atoms other than H, and steeply beyond the densest, which a small cell can make too sharp for a large ligand. Any other, and NH3, is raised by the layer's spreading pressure times its van der Waals footprint, and if it's volatile by at most its binding. Any attraction in DFT's layers is left out, unless single atoms gather into islands. A gas with a calculated vapour pressure counts as volatile above 1e-4 Pa, a sharp switch that can itself start or stop the growth. Only this cycle's own layers lend their curves, so another cycle on this face may crowd the same fragment differently. A molecule that may lie on top of the layer takes almost no room, so one that evaporates slowly can pile up past a layer. A metal complex's saddle is raised as its reactants are, and any other by the mean of its two sides. There are no hydrogen bonds between unlike species, so NH3 and H2O are hindered too much. In 5678 of our rev-vdW-DF2 calculations of a fragment or a saddle in a layer of another, made after this rule was chosen, the mean rise was 0.52 eV, and 0.80 eV by this rule, whose mean error was 0.50 eV (77% of the rises' mean size). 40% of those layers were of O, CO, Cl or F, and 75% on pure metals. A full layer can jam, since a step's products need their whole size in it, which can give a false lack of growth. Growth can be very sensitive to those sizes: making one residue 7% smaller cut one cycle's a hundredfold, and giving fragments that differ only in H their own sizes, in place of one, moved some onsets by over 200 K, in several functionals alike. The model also assumes that H crowds only H, that bare metal atoms crowd only each other, that a co-reactant's own O, N, halogen, Si, B, Al or Zn species crowd only each other (but for O beside a halide or oxide precursor), and that all the rest crowd each other. In DFT's layers those groups do crowd each other. The assumption stands in for a real layer's defects and for reactions on top of it, so the groups' amounts can add up to more than a real face holds. One further run has a single group. Where a layer was calculated in two cells, and its lone fragment binds more strongly in the wider one than in the narrower, that gain is left out, as is any smaller repulsion."}, "checks_against_measurements": ["This model missed our pass mark against published processes (70% of each outcome right, and temperatures within 50 K, better than guessing their median and 75% in order). So did an earlier version, whose cases guided its changes. It ran at its own doses, on flat faces, and is fitted to no case, but wasn't built blind to any. Growth counted, self-limited or not, at any temperature that the paper tried, unless one foreign solid stayed favoured. The figures are rev-vdW-DF2's. Its new cases are too few for a pass. Of 6 processes that grew the metal, it grew it in 3, but all of those are just old cases with one more dose. In 6 that grew an oxide or a nitride, it grew no metal, but nothing else either. For 7 precursors, its temperatures of decomposition were a mean 219 K from the published ones (42% of the absolute temperature; +162 K with its sign), or 120 K (23%; +40 K) if their carbon can become graphite, against 85 K for guessing their median. Many of the published ones are only upper bounds, and one is disputed. On the old cases, which are no test of the changes, it grew the metal in 19 of the 24 that did (RPBE in 4, and rev-vdW-DF2 in 2 if every adsorbate crowds every other), and wrongly in 3 of the 11 that didn't. It was off by 78 K (16%; +58 K) in 18 lowest reported temperatures of growth, against 47 K for guessing, and by 267 K (50%; +255 K) in 8 of decomposition, or 126 K (24%; +37 K) with graphite, against 86 K. Temperatures outside 50 to 650 °C count as those ends, and without graphite 9 of the 15 precursors didn't decompose below 650 °C. Most of the processes that grew the metal burn the ligands of Ru, Rh or Ir, and none confirms the model's growth from a chloride, or of a silicide or an aluminide.", "The model also missed our pass mark on published processes for Co, Cu, Ni, Pt, W and four nitrides, with no silicide or aluminide among them. They were listed beforehand, but the model was then changed after runs on closely related cycles, and a few weren't calculated. In rev-vdW-DF2 it grew the metal in 13 of 15 that did (7 if every adsorbate crowds every other, and 4 in RPBE), though two of those were only a Cu precursor's own decomposition. The count stayed at 13 until more of nitrogen's steps were added, which made it 14, but that came after these results had been seen, so the gain is no test. It grew the metal in just 2 of 12 more that had been set aside as poorer tests. It grew a conducting nitride in 2 of 10 that did, and only from 450 °C. Of 28 that gave an oxide, another nitride or nothing, it wrongly grew the conductor in 11 (4 with that crowding), and nothing in 14. With O₂ or O₃ as the only co-reactant, all 12 processes of Co, Cu, Ni and W really gave oxides, but it gave the metal in 7. It was off by a mean 122 K (23% of the absolute temperature; +89 K with its sign) in 11 lowest reported temperatures of growth, most of all on the nitrides, against 79 K for guessing their median. In 11 temperatures of decomposition, many only bounds and none on Cu or Ni, it was off by 264 K (51%; +264 K), or 135 K (26%; +84 K) with graphite, against 66 K. Those figures count as 650 °C the 2 that didn't grow below that, and the 7 that didn't decompose (1 with graphite).", "Every one was too far uphill in every method, so the methods' spread doesn't show this error. VASP repeated three of them in all but RPBE, and was a further 0.05 to 0.36 eV uphill (2% to 13% of the error). In rev-vdW-DF2, 93 differences between them of over 0.3 eV (5.1 on average) were 15% off, and 95% had the right sign. So rev-vdW-DF2 missed our pass mark (0.5 eV and 15%). For 3 that burn two precursors' ligands, the mean absolute error was 5.53 eV (8.9% of the mean size) in rev-vdW-DF2, 4.46 (7.1%) in r²SCAN+rVV10, 5.67 (9.1%) in optB88-vdW and 4.88 (7.8%) in RPBE. So rev-vdW-DF2 missed our pass mark (the same).", "Against 15 barriers of small molecules on Ru, Rh, Ir and NiAl, derived from measurements (three are those of functionals that match molecular beams, one of them RPBE), the mean absolute error was 0.41 eV (46% of the mean size) in rev-vdW-DF2, 0.50 (55%) in r²SCAN+rVV10, 0.35 (39%) in optB88-vdW and 0.16 (18%) in RPBE. On average rev-vdW-DF2 put the 7 from the gas 0.56 eV (77%) too low, the 5 splittings on the surface 0.29 eV (31%) too low and the 3 recombinations 0.28 eV (22%) too high. In rev-vdW-DF2, 29 differences between them of over 0.2 eV (0.87 on average) were 58% off, and 86% had the right sign. So rev-vdW-DF2 missed our pass mark (0.2 eV and 25%, with differences under 50% off and 85% right in sign). RPBE met it. Trends between faces are barely tested. No measured case had a halogen, a precursor or a large ligand, or was on Mo or a silicide.", "Against 9 binding energies of H, O and small molecules on Ru, Rh and Ir, derived from measurements, the mean absolute error was 0.33 eV (29% of the mean size) in rev-vdW-DF2, 0.49 (43%) in r²SCAN+rVV10, 0.33 (29%) in optB88-vdW and 0.29 (25%) in RPBE. In rev-vdW-DF2, all of them were too strong. RPBE's error is mostly that of NH₃ and two alkanes, which it binds too weakly or not at all. In rev-vdW-DF2, 7 differences between them of over 0.2 eV (0.61 on average) were 25% off, and 100% had the right sign. So rev-vdW-DF2 missed our pass mark (0.2 eV and 25%, with differences under 50% off and 85% right in sign). Trends between faces are barely tested. No measured case had a halogen, a precursor or a large ligand, or was on Mo or a compound."], "this_network": {"fragments": 97, "steps": {"with a saddle": 176, "with no saddle on their lowest proposed path": 1, "with an estimated top": 8}, "layers": 11}, "how_steps_are_given": "Each functional's list is the reaction energy and the barrier (electronic, in eV), and log10 of the rate constant per second at 200, 300 and 400 °C. All are for the bare face, and count from reactants that lie apart, so crowding changes them. A rate is the constant times each reactant's coverage, and a landing's is for one site at its dose's pressure. The bonds and the prefactor are rev-vdW-DF2's, and the prefactor goes with the electronic barrier at 300 °C. The lists of fastest steps rank only scissions, chosen transfers and desorption, and not additions or most other reverse steps, which may be faster.", "cycle": {"simulation": "rev-vdW-DF2's at 400 °C", "outcome": "no growth of Mo, with solid MoO2 favoured", "route": "A closed route for one unit of film, which doesn't run at any useful rate. It's pieced together from the commonest steps in any of that simulation's cycles, with a preference for taking up a co-reactant and for ordinary by-products.", "net": {"reaction": "MoO2(acac)2(g) + 1/4 O2(g) → Mo(s) + 7/2 CH3CHO(g) + 3 CO(g)", "electronic energy, and free energy at 200, 300 and 400 °C with each gas at 1 bar, in eV": {"rev-vdW-DF2": [5.69, 1.04, 0.16, -0.7], "r²SCAN+rVV10": [6.25, 1.59, 0.72, -0.14], "optB88-vdW": [5.78, 1.13, 0.25, -0.61], "RPBE": [4.18, -0.48, -1.35, -2.21]}, "agreement": "The functionals disagree on the sign at 300 °C, where they differ by up to 2.07 eV, or 334% of its mean size.", "by_other_methods": {"about": "Enthalpy at 298 K, partly from measurement. The gases and the solid's free atoms are in each method, in Gaussians, with rev-vdW-DF2's vibrations. The atoms condense by their elements' measured enthalpies of sublimation (CRC Handbook, 2000), and a compound forms from its elements in rev-vdW-DF2. It has no spin–orbit coupling, whose lowering of a heavy atom would put deposition further downhill. No rate or simulation uses it. Against the tabulated enthalpies of 12 reductions of gaseous halides and oxides by H₂, the mean absolute error was 0.46 eV (20% of the mean size) in ωB97M-V, 0.55 (23%) in ωB97M(2) and 0.35 (15%) in CCSD(T). So ωB97M-V missed our pass mark (0.5 eV and 15%). On the 26 reactions by which the slabs' methods were checked, the mean absolute error was 0.72 eV (21% of the mean size) in ωB97M-V, 0.85 (25%) in ωB97M(2) and 0.32 (9.4%) in CCSD(T). On the 3 that burn ligands, the mean absolute error was 1.68 eV (2.7% of the mean size) in ωB97M-V, 1.68 (2.7%) in ωB97M(2) and 0.32 (2.1%) in CCSD(T) (on the 1 that gave a value). No scored case had Rh or Ir.", "enthalpy_at_25_°C_eV": {"CCSD(T)": 3.01, "ωB97M-V": 2.66, "ωB97M(2)": 3.55}}}, "doses": [{"dose": "MoO2(acac)2", "sum": "MoO2(acac)2(g) → Mo(s) + 7/2 CH3CHO(g) + 3/2 C2* + 5/2 O*", "steps": [{"step": "MoO2(acac)2(g) → MoO2(acac)2*", "rev-vdW-DF2": [-6.0, 0.0, 3.7, 3.6, 3.6], "r²SCAN+rVV10": [-6.67, 0.0, 3.7, 3.6, 3.6], "optB88-vdW": [-5.95, 0.0, 3.7, 3.6, 3.6], "RPBE": [-2.74, 0.0, 3.7, 3.6, 3.6]}, {"step": "MoO2(acac)2* → MoO2(acac)* + acac*", "rev-vdW-DF2": [0.04, 12.0, 12.1, 12.2], "r²SCAN+rVV10": [-1.7, 0.09, 11.5, 11.7, 11.8], "optB88-vdW": [-1.32, 0.04, 12.1, 12.2, 12.3], "RPBE": [-0.49, 0.23, 10.1, 10.5, 10.8], "bonds_at_the_saddle": "Mo–O 2.63 Å", "log10_prefactor": 12.5}, {"step": "MoO2(acac)* → MoO(acac)* + O*", "rev-vdW-DF2": [-0.91, 0.22, 10.4, 10.9, 11.3], "r²SCAN+rVV10": [-0.95, 0.3, 9.6, 10.2, 10.7], "optB88-vdW": [-1.0, 0.12, 11.5, 11.8, 12.0], "RPBE": [-1.32, 0.0, 13.0, 13.1, 13.1], "bonds_at_the_saddle": "Mo–O 2.63 Å", "log10_prefactor": 12.9}, {"step": "MoO(acac)* → MoO* + acac*", "rev-vdW-DF2": [0.57, 0.98, 2.5, 4.3, 5.6], "r²SCAN+rVV10": [0.58, 1.04, 1.8, 3.7, 5.1], "optB88-vdW": [0.51, 0.91, 3.1, 4.8, 6.0], "RPBE": [0.62, 1.09, 1.2, 3.3, 4.7], "bonds_at_the_saddle": "Mo–O 2.86 Å", "log10_prefactor": 12.9}, {"step": "MoO* → Mo(s) + O*, as at a kink, with no saddle by assumption", "reaction_energy_eV": {"rev-vdW-DF2": -1.58, "r²SCAN+rVV10": -1.63, "optB88-vdW": -1.51, "RPBE": -1.52}}, {"step": "acac* → CH3C(CH)O* + CH3CO*", "times": "7/2", "rev-vdW-DF2": [-0.4, 0.47, 8.3, 9.2, 9.8], "r²SCAN+rVV10": [-0.48, 0.45, 8.5, 9.3, 9.8], "optB88-vdW": [-0.31, 0.49, 8.1, 9.0, 9.6], "RPBE": [-0.47, 0.41, 8.9, 9.7, 10.2], "bonds_at_the_saddle": "C–C 1.96 Å", "log10_prefactor": 13.3}, {"step": "CH3C(CH)O* → CH3CCH* + O*", "times": "7/2", "rev-vdW-DF2": [-2.28, 0.11, 12.0, 12.1, 12.3], "r²SCAN+rVV10": [-2.43, 0.1, 12.1, 12.3, 12.4], "optB88-vdW": [-2.29, 0.11, 12.0, 12.2, 12.3], "RPBE": [-2.24, 0.18, 11.2, 11.5, 11.7], "bonds_at_the_saddle": "C–O 1.62 Å", "log10_prefactor": 13.1}, {"step": "CH3CCH* → CH2CCH* + H*", "times": "7/2", "rev-vdW-DF2": [0.11, 0.67, 7.2, 8.2, 8.9], "r²SCAN+rVV10": [0.1, 0.7, 6.8, 7.9, 8.6], "optB88-vdW": [0.16, 0.74, 6.4, 7.5, 8.3], "RPBE": [0.22, 0.77, 6.0, 7.2, 8.1], "bonds_at_the_saddle": "C–H 1.64 Å", "log10_prefactor": 14.1}, {"step": "CH2CCH* → CHCCH* + H*", "times": "7/2", "rev-vdW-DF2": [-0.33, 0.69, 7.1, 8.1, 8.8], "r²SCAN+rVV10": [-0.42, 0.66, 7.4, 8.4, 9.1], "optB88-vdW": [-0.25, 0.81, 5.9, 7.1, 8.0], "RPBE": [-0.17, 0.85, 5.4, 6.7, 7.6], "bonds_at_the_saddle": "C–H 1.44 Å", "log10_prefactor": 14.2}, {"step": "CHCCH* → CHC* + CH*", "times": "7/2", "rev-vdW-DF2": [-0.78, 0.51, 7.9, 8.9, 9.5], "r²SCAN+rVV10": [-0.92, 0.51, 8.0, 8.9, 9.6], "optB88-vdW": [-0.83, 0.51, 8.0, 9.0, 9.6], "RPBE": [-0.83, 0.5, 8.1, 9.0, 9.6], "bonds_at_the_saddle": "C–C 1.96 Å", "log10_prefactor": 13.4}, {"step": "CHC* → C2* + H*", "times": "7/2", "rev-vdW-DF2": [-0.15, 1.0, 3.8, 5.5, 6.6], "r²SCAN+rVV10": [-0.21, 1.02, 3.6, 5.3, 6.5], "optB88-vdW": [-0.14, 1.05, 3.3, 5.1, 6.3], "RPBE": [-0.1, 1.05, 3.3, 5.0, 6.3], "bonds_at_the_saddle": "C–H 1.39 Å", "log10_prefactor": 14.3}, {"step": "CH* → C* + H*", "times": "2", "rev-vdW-DF2": [-0.01, 1.11, 2.3, 4.2, 5.5], "r²SCAN+rVV10": [-0.03, 1.18, 1.5, 3.5, 4.9], "optB88-vdW": [0.04, 1.17, 1.6, 3.6, 5.0], "RPBE": [0.16, 1.24, 0.9, 3.0, 4.5], "bonds_at_the_saddle": "C–H 1.53 Å", "log10_prefactor": 13.9}, {"step": "CH3CO* + H* → CH3CHO*", "times": "7/2", "rev-vdW-DF2": [0.57, 0.86, 3.8, 5.5, 6.6], "r²SCAN+rVV10": [0.6, 0.92, 3.3, 5.0, 6.2], "optB88-vdW": [0.55, 0.87, 3.8, 5.4, 6.6], "RPBE": [0.52, 0.82, 4.2, 5.8, 6.9], "bonds_at_the_saddle": "C–H 1.57 Å", "log10_prefactor": 13.1}, {"step": "CH3CHO* → CH3CHO(g)", "times": "7/2", "rev-vdW-DF2": [2.13, 2.13, -4.5, -0.7, 2.0], "r²SCAN+rVV10": [2.4, 2.4, -7.4, -3.1, 0.0], "optB88-vdW": [2.1, 2.1, -4.2, -0.4, 2.3], "RPBE": [1.13, 1.13, 6.1, 8.1, 9.5], "log10_prefactor": 18.1}, {"step": "2 C* → C2*", "rev-vdW-DF2": [-0.13, 1.65, -4.3, -1.3, 0.9], "r²SCAN+rVV10": [-0.1, 1.72, -5.0, -1.9, 0.4], "optB88-vdW": [-0.21, -3.5, -0.6, 1.4], "RPBE": [-0.35, 1.39, -1.5, 1.1, 2.8], "bonds_at_the_saddle": "C–C 2.06 Å", "log10_prefactor": 13.2}, {"step": "C2* + O* → CCO*", "times": "3", "rev-vdW-DF2": [2.17, 2.7, -15.2, -10.2, -6.7], "r²SCAN+rVV10": [2.36, 2.87, -17.0, -11.7, -8.0], "optB88-vdW": [2.22, 2.74, -15.7, -10.6, -7.0], "RPBE": [1.98, 2.7, -15.2, -10.2, -6.7], "bonds_at_the_saddle": "C–O 1.58 Å", "log10_prefactor": 13.5}, {"step": "CCO* + CH* → CHC(C)O*", "times": "3/2", "rev-vdW-DF2": [0.78, 1.3, -1.6, 0.8, 2.5], "r²SCAN+rVV10": [0.86, 1.37, -2.3, 0.3, 2.1], "optB88-vdW": [0.8, 1.32, -1.7, 0.7, 2.4], "RPBE": [0.98, 1.48, -3.5, -0.7, 1.2], "bonds_at_the_saddle": "C–C 1.98 Å", "log10_prefactor": 12.3}, {"step": "CHC(C)O* + H* → CH2C(C)O*", "times": "3/2", "rev-vdW-DF2": [-0.09, 0.91, 3.2, 4.9, 6.2], "r²SCAN+rVV10": [-0.02, 1.02, 2.0, 3.9, 5.3], "optB88-vdW": [-0.2, 0.91, 3.2, 5.0, 6.2], "RPBE": [-0.22, 0.92, 3.1, 4.9, 6.1], "bonds_at_the_saddle": "C–H 1.67 Å", "log10_prefactor": 13.0}, {"step": "CH2C(C)O* + CCO* → CH2C(O)CC(C)O*", "times": "3/2", "rev-vdW-DF2": [0.4, 1.05, 1.8, 3.8, 5.2], "r²SCAN+rVV10": [0.35, 1.18, 0.4, 2.6, 4.2], "optB88-vdW": [0.44, 1.03, 2.0, 4.0, 5.3], "RPBE": [0.71, 1.01, 2.2, 4.1, 5.5], "bonds_at_the_saddle": "C–C 1.93 Å", "log10_prefactor": 13.0}, {"step": "CH2C(O)CC(C)O* + H* → CH2C(O)CC(CH)O*", "times": "3/2", "rev-vdW-DF2": [0.36, 0.5, 2.7, 4.2], "r²SCAN+rVV10": [0.43, 1.29, -0.8, 1.6, 3.3], "optB88-vdW": [0.36, 1.18, 0.3, 2.5, 4.1], "RPBE": [0.34, 1.15, 0.7, 2.8, 4.3], "bonds_at_the_saddle": "C–H 1.52 Å", "log10_prefactor": 12.9}, {"step": "CH2C(O)CC(CH)O* + H* → CH3C(O)CC(CH)O*", "times": "3/2", "rev-vdW-DF2": [-0.01, 0.86, 3.8, 5.4, 6.5], "r²SCAN+rVV10": [0.07, 0.98, 2.5, 4.4, 5.7], "optB88-vdW": [-0.07, 0.89, 3.5, 5.2, 6.4], "RPBE": [-0.18, 0.82, 4.2, 5.7, 6.8], "bonds_at_the_saddle": "C–H 1.51 Å", "log10_prefactor": 13.0}, {"step": "CH3C(O)CC(CH)O* + H* → CH3C(O)CC(CH2)O*", "times": "3/2", "rev-vdW-DF2": [0.21, 1.05, 1.7, 3.7, 5.1], "r²SCAN+rVV10": [0.36, 1.2, 0.1, 2.4, 4.0], "optB88-vdW": [0.07, 1.06, 1.7, 3.7, 5.1], "RPBE": [0.0, 1.0, 2.3, 4.2, 5.6], "bonds_at_the_saddle": "C–H 1.62 Å", "log10_prefactor": 13.0}, {"step": "CH3C(O)CC(CH2)O* + H* → CH3C(O)CC(CH3)O*", "times": "3/2", "rev-vdW-DF2": [0.85, 3.9, 5.5, 6.7], "r²SCAN+rVV10": [0.31, 0.93, 3.1, 4.8, 6.1], "optB88-vdW": [0.15, 0.88, 3.6, 5.2, 6.4], "RPBE": [-0.01, 0.84, 4.1, 5.6, 6.8], "bonds_at_the_saddle": "C–H 1.45 Å", "log10_prefactor": 13.0}, {"step": "CH3C(O)CC(CH3)O* + H* → acac*", "times": "3/2", "rev-vdW-DF2": [0.52, 1.01, 2.0, 3.8, 5.2], "r²SCAN+rVV10": [0.54, 0.95, 2.5, 4.3, 5.6], "optB88-vdW": [0.47, 1.07, 1.3, 3.3, 4.7], "RPBE": [0.58, 0.4, 2.5, 4.0], "bonds_at_the_saddle": "C–H 1.56 Å", "log10_prefactor": 12.7}]}, {"dose": "O2", "sum": "1/4 O2(g) + 3/2 C2* + 5/2 O* → 3 CO(g)", "steps": [{"step": "O2(g) → O2*", "times": "1/4", "rev-vdW-DF2": [-1.65, 0.0, 5.2, 5.1, 5.1], "r²SCAN+rVV10": [-1.42, 0.0, 5.2, 5.1, 5.1], "optB88-vdW": [-1.7, 0.0, 5.2, 5.1, 5.1], "RPBE": [-1.24, 0.0, 5.2, 5.1, 5.1]}, {"step": "O2* → 2 O*, with no saddle by assumption", "times": "1/4", "note": "Many starts of O2* fell apart as they relaxed on the learned potential PET-MAD, so the simulation lets it split and rejoin with no saddle, beside any path that has one. DFT didn't test that.", "reaction_energy_eV": {"rev-vdW-DF2": -6.85, "r²SCAN+rVV10": -7.38, "optB88-vdW": -6.89, "RPBE": -6.29}}, {"step": "C2* + O* → CCO*", "times": "3/2", "values": "as above"}, {"step": "CCO* → CO* + C*", "times": "3/2", "rev-vdW-DF2": [-0.3, 0.84, 4.9, 6.4, 7.5], "r²SCAN+rVV10": [-0.37, 0.89, 4.4, 6.1, 7.2], "optB88-vdW": [-0.3, 0.79, 5.4, 6.9, 7.9], "RPBE": [-0.23, 0.64, 7.0, 8.2, 9.1], "bonds_at_the_saddle": "C–C 1.78 Å", "log10_prefactor": 13.9}, {"step": "C* + O* → CO*", "times": "3/2", "rev-vdW-DF2": [1.73, 2.56, -13.8, -9.0, -5.7], "r²SCAN+rVV10": [1.88, 2.79, -16.1, -11.0, -7.4], "optB88-vdW": [1.71, 2.54, -13.5, -8.8, -5.5], "RPBE": [1.4, 2.42, -12.3, -7.8, -4.7], "bonds_at_the_saddle": "C–O 1.88 Å", "log10_prefactor": 13.5}, {"step": "CO* → CO(g)", "times": "3", "rev-vdW-DF2": [1.97, 1.97, -4.7, -1.1, 1.4], "r²SCAN+rVV10": [2.17, 2.17, -6.7, -2.8, -0.1], "optB88-vdW": [1.91, 1.91, -4.0, -0.5, 1.8], "RPBE": [1.45, 1.45, 0.9, 3.5, 5.3], "log10_prefactor": 16.2}]}]}, "competing_reactions": {"fastest_steps_of_each_reactant_and_ligand": {"MoO2(acac)2*": [{"step": "MoO2(acac)2* → MoO2(acac)* + acac*", "values": "as above"}, {"step": "MoO2(acac)2* → MoO(acac)2* + O*", "rev-vdW-DF2": [10.6, 10.9, 11.2], "r²SCAN+rVV10": [-1.76, 0.24, 10.1, 10.5, 10.8], "optB88-vdW": [-1.47, 0.2, 10.5, 10.8, 11.1], "RPBE": [-0.64, 0.46, 7.7, 8.5, 9.1], "bonds_at_the_saddle": "Mo–O 2.32 Å", "log10_prefactor": 12.6}, {"step": "MoO2(acac)2* → MoO2(CH3C(O)CC(CH3)O)(acac)* + H*", "rev-vdW-DF2": [7.8, 8.7, 9.3], "r²SCAN+rVV10": [-1.36, 0.68, 6.9, 7.9, 8.6], "optB88-vdW": [-0.97, 0.68, 6.9, 7.9, 8.7], "RPBE": [0.07, 0.7, 6.6, 7.7, 8.5], "bonds_at_the_saddle": "C–H 1.57 Å", "log10_prefactor": 13.9}, {"step": "MoO2(acac)2* → MoO2(acac)2(g)", "rev-vdW-DF2": [6.0, 6.0, -42.7, -31.5, -23.7], "r²SCAN+rVV10": [6.67, 6.67, -49.8, -37.4, -28.7], "optB88-vdW": [5.95, 5.95, -42.2, -31.1, -23.3], "RPBE": [2.74, 2.74, -8.0, -2.9, 0.7], "log10_prefactor": 21.3}], "O2*": [{"step": "O2* → 2 O*", "rev-vdW-DF2": [-6.85, 0.08, 11.6, 11.7, 11.8], "r²SCAN+rVV10": [-7.38, 0.05, 11.9, 12.0, 12.1], "optB88-vdW": [-6.89, 0.08, 11.6, 11.8, 11.9], "RPBE": [-6.29, 0.14, 11.0, 11.2, 11.4], "bonds_at_the_saddle": "O–O 1.30 Å", "log10_prefactor": 12.4}, {"step": "O2* → O2(g)", "rev-vdW-DF2": [1.65, 1.65, -1.2, 1.7, 3.7], "r²SCAN+rVV10": [1.42, 1.42, 1.2, 3.7, 5.4], "optB88-vdW": [1.7, 1.7, -1.8, 1.2, 3.3], "RPBE": [1.24, 1.24, 3.1, 5.3, 6.8], "log10_prefactor": 16.2}], "acac*": [{"step": "acac* → CH3CCHC(CH3)O* + O*", "rev-vdW-DF2": [-1.75, 0.35, 10.2, 10.7, 11.1], "r²SCAN+rVV10": [-1.87, 0.32, 10.5, 11.0, 11.3], "optB88-vdW": [-1.69, 0.42, 9.4, 10.1, 10.6], "RPBE": [0.46, 9.0, 9.7, 10.2], "bonds_at_the_saddle": "C–O 1.85 Å", "log10_prefactor": 13.8}, {"step": "acac* → CH3C(O)CC(CH3)O* + H*", "rev-vdW-DF2": [-0.52, 0.48, 9.3, 10.0, 10.5], "r²SCAN+rVV10": [-0.54, 0.42, 10.0, 10.6, 11.0], "optB88-vdW": [-0.47, 0.6, 8.1, 9.0, 9.6], "RPBE": [-0.58, 0.58, 8.3, 9.2, 9.8], "bonds_at_the_saddle": "C–H 1.56 Å", "log10_prefactor": 14.3}, {"step": "acac* → CH3C(CH)O* + CH3CO*", "values": "as above"}]}, "the_precursor_alone": {"about": "One dose and purge of the precursor on the clean face at 400 °C, in rev-vdW-DF2's simulation.", "gases_given_off_less_taken_up_per_nm2": {"H2(g)": 6.5, "MoO2(acac)2(g)": -0.93, "CO(g)": 0.32}, "left_on_each_nm2": {"O*": 5.2, "C2*": 4.1, "C*": 0.69}, "one_of_its_routes": "MoO2(acac)2(g) → Mo(s) + 7 H2(g) + 5 C2* + 6 O*", "steps": [{"step": "MoO2(acac)2(g) → MoO2(acac)2*", "values": "as above"}, {"step": "MoO2(acac)2* → MoO2(acac)* + acac*", "values": "as above"}, {"step": "MoO2(acac)* → MoO(acac)* + O*", "values": "as above"}, {"step": "MoO(acac)* → MoO* + acac*", "values": "as above"}, {"step": "acac* → CH3C(O)CC(CH3)O* + H*", "times": "2", "values": "as above"}, {"step": "CH3C(O)CC(CH3)O* → CH3CCC(CH3)O* + O*", "times": "2", "rev-vdW-DF2": [-1.7, 0.3, 9.8, 10.3, 10.7], "r²SCAN+rVV10": [-1.89, 0.22, 10.7, 11.1, 11.3], "optB88-vdW": [0.32, 9.7, 10.2, 10.6], "RPBE": [-1.64, 0.47, 8.0, 8.9, 9.4], "bonds_at_the_saddle": "C–O 1.88 Å", "log10_prefactor": 13.0}, {"step": "CH3CCC(CH3)O* → CH3CCCCH3* + O*", "times": "2", "rev-vdW-DF2": [-1.42, 0.23, 10.9, 11.2, 11.5], "r²SCAN+rVV10": [-1.5, 0.27, 10.5, 11.0, 11.3], "optB88-vdW": [-1.4, 0.22, 11.0, 11.3, 11.6], "RPBE": [-1.36, 0.24, 10.8, 11.2, 11.5], "bonds_at_the_saddle": "C–O 1.80 Å", "log10_prefactor": 13.3}, {"step": "CH3CCCCH3* → CH3CCCCH2* + H*", "times": "2", "rev-vdW-DF2": [-0.1, 0.6, 7.8, 8.7, 9.3], "r²SCAN+rVV10": [-0.15, 0.62, 7.5, 8.5, 9.1], "optB88-vdW": [-0.08, 0.67, 7.0, 8.0, 8.8], "RPBE": [-0.01, 0.68, 6.9, 8.0, 8.7], "bonds_at_the_saddle": "C–H 1.60 Å", "log10_prefactor": 13.9}, {"step": "CH3CCCCH2* → CH3CCCCH* + H*", "times": "2", "rev-vdW-DF2": [-0.72, 0.41, 9.8, 10.4, 10.7], "r²SCAN+rVV10": [-0.86, 0.34, 10.6, 11.0, 11.2], "optB88-vdW": [-0.63, 0.53, 8.5, 9.3, 9.8], "RPBE": [-0.56, 0.56, 8.2, 9.0, 9.6], "bonds_at_the_saddle": "C–H 1.46 Å", "log10_prefactor": 13.9}, {"step": "CH3CCCCH* → CH2CCCCH* + H*", "times": "2", "rev-vdW-DF2": [0.05, 0.62, 7.6, 8.5, 9.2], "r²SCAN+rVV10": [0.02, 0.64, 7.3, 8.3, 9.0], "optB88-vdW": [0.07, 0.69, 6.9, 7.9, 8.7], "RPBE": [0.15, 0.73, 6.5, 7.6, 8.4], "bonds_at_the_saddle": "C–H 1.58 Å", "log10_prefactor": 14.0}, {"step": "CH2CCCCH* → CHCCCCH* + H*", "times": "2", "rev-vdW-DF2": [-0.5, 0.52, 8.6, 9.3, 9.8], "r²SCAN+rVV10": [-0.64, 0.45, 9.3, 9.9, 10.3], "optB88-vdW": [-0.39, 0.67, 7.0, 8.0, 8.7], "RPBE": [-0.34, 0.69, 6.8, 7.8, 8.5], "bonds_at_the_saddle": "C–H 1.46 Å", "log10_prefactor": 13.8}, {"step": "CHCCCCH* → CHCCC* + CH*", "times": "2", "rev-vdW-DF2": [-0.7, 0.53, 8.0, 9.0, 9.6], "r²SCAN+rVV10": [-0.81, 0.53, 8.1, 9.0, 9.7], "optB88-vdW": [-0.76, 0.51, 8.2, 9.1, 9.7], "RPBE": [-0.75, 0.52, 8.1, 9.0, 9.7], "bonds_at_the_saddle": "C–C 1.97 Å", "log10_prefactor": 13.6}, {"step": "CHCCC* → CHC* + C2*", "times": "2", "rev-vdW-DF2": [-0.93, 0.56, 7.3, 8.3, 9.0], "r²SCAN+rVV10": [-1.02, 0.61, 6.8, 7.9, 8.7], "optB88-vdW": [-0.99, 0.56, 7.4, 8.4, 9.1], "RPBE": [-0.98, 0.57, 7.2, 8.2, 9.0], "bonds_at_the_saddle": "C–C 1.91 Å", "log10_prefactor": 13.3}, {"step": "CHC* → C2* + H*", "times": "2", "values": "as above"}, {"step": "MoO* → Mo(s) + O*, as at a kink, with no saddle by assumption", "values": "as above"}, {"step": "CH* → C* + H*", "times": "2", "values": "as above"}, {"step": "2 C* → C2*", "values": "as above"}, {"step": "2 H* → H2*, with no saddle by assumption", "times": "7", "note": "Many starts of H2* fell apart as they relaxed on the learned potential PET-MAD, so the simulation lets it split and rejoin with no saddle, beside any path that has one. DFT didn't test that.", "reaction_energy_eV": {"rev-vdW-DF2": 1.01, "r²SCAN+rVV10": 1.13, "optB88-vdW": 0.99, "RPBE": 0.95}}, {"step": "H2* → H2(g)", "times": "7", "rev-vdW-DF2": [0.4, 0.4, 10.5, 11.1, 11.6], "r²SCAN+rVV10": [0.49, 0.49, 9.5, 10.3, 10.9], "optB88-vdW": [0.35, 0.35, 11.0, 11.6, 11.9], "RPBE": [0.21, 0.21, 12.6, 12.8, 13.0], "log10_prefactor": 14.7}]}, "by_thermodynamics": {"about": "Each reactant's most favourable overall reaction by itself or with the film, whatever its rate, among the calculated solids and this network's gases, by rev-vdW-DF2's free energy at 300 °C.", "MoO2(acac)2": {"reaction": "22 Mo(s) + MoO2(acac)2(g) → 10 Mo2C(s) + 3 MoO2(s) + 7 H2(g)", "electronic energy, and free energy at 200, 300 and 400 °C with each gas at 1 bar, in eV": {"rev-vdW-DF2": [-9.83, -14.19, -14.71, -15.26], "r²SCAN+rVV10": [-9.15, -13.51, -14.02, -14.58], "optB88-vdW": [-9.86, -14.22, -14.74, -15.29], "RPBE": [-4.79, -9.15, -9.66, -10.22]}, "agreement": "The functionals agree on the sign at 300 °C, where they differ by up to 5.08 eV, or 38% of its mean size."}, "O2": {"reaction": "Mo(s) + O2(g) → MoO2(s)", "electronic energy, and free energy at 200, 300 and 400 °C with each gas at 1 bar, in eV": {"rev-vdW-DF2": [-6.27, -5.32, -5.13, -4.94], "r²SCAN+rVV10": [-6.48, -5.53, -5.34, -5.15], "optB88-vdW": [-6.56, -5.61, -5.42, -5.23], "RPBE": [-5.19, -4.23, -4.04, -3.86]}, "agreement": "The functionals agree on the sign at 300 °C, where they differ by up to 1.38 eV, or 28% of its mean size."}}, "decomposition_in_the_gas": {"method": "Single points in Gaussian bases in our DFT code, on PBE0-D3(BJ) structures, for the single steps that a search with the learned potential OrbMol-v2 found likeliest. Saddles have transition-state theory's rates, and bonds that break without one a ceiling, from rejoining at every collision. The rates are for 10 Pa of the vapour in 100 Pa of N2, and are forward ones alone, so less is lost where the products rejoin. Surfaces, chains and routes of several steps aren't counted, and can be far faster. Against 5 measured rates of silanes' and aluminium alkyls' eliminations at high pressure, the rates were off by a mean factor of 18.1 in ωB97M-V, 19.8 in PBE0-D3(BJ) and 86.0 in r²SCAN-D4. As free-energy barriers, in ωB97M-V, 8 differences between them of over 0.2 eV (0.68 on average) were 29% off, and 100% had the right sign. So ωB97M-V missed our pass mark (tenfold, with differences under 50% off and 85% right in sign). No transition metal's rate was checked, nor the slowing at low pressure. These rates aren't in the simulation.", "MoO2(acac)2": {"fastest_at_400_°C": "MoO2(acac)2 → MoO2(CH3C(O)CHC(CH2)O) + Hacac", "log10 of the calculated channels' forward rate per second at 200, 300 and 400 °C": {"ωB97M-V": [-7.6, -4.1, -1.4], "PBE0-D3(BJ)": [-6.2, -2.9, -0.6], "r²SCAN-D4": [-5.9, -2.7, -0.4], "ωB97M(2)": [-8.1, -4.5, -2.0], "CCSD(T)": [-8.0, -4.4, -1.9]}}, "O2": {"fastest_at_400_°C": "O2 → 2 O", "log10 of a ceiling on the calculated channels' forward rate per second at 200, 300 and 400 °C": {"ωB97M-V": [-48.3, -38.7, -32.0], "PBE0-D3(BJ)": [-49.1, -39.4, -32.5], "r²SCAN-D4": [-51.4, -41.2, -34.1], "ωB97M(2)": [-47.9, -38.4, -31.7], "CCSD(T)": [-45.8, -36.6, -30.2]}}}}, "simulated_growth": {"about": "Simulated every 25 °C. Growth is the metal's atoms a nm² in the last cycle, and counts from 0.15. It's unlimited, as in chemical vapour deposition, if it's over 30 or if a dose of the precursor by itself still deposits over a quarter as much after 200 to 1,900 s of it, on the shared steps, which lack any traps or routes that this cycle's add. That deposit may then still be changing, by tenfold or more. What one reactant deposits otherwise is named at about that share, and etching is a net loss of the metal. Such rates assume an endless supply of gas. Self-limited growth needn't be saturated, since the cycle may clear the residues that stop a reactant by itself. A window is where growth is self-limited, the metal's share of the deposit is within 9 at.% of the film's, the precursor doesn't go on depositing with its residues, and no foreign solid is named. One is named only if it's favoured at the end of every dose (in unlimited growth, of the precursor's), among the elements and the incomplete set of compounds, nearly all binary, that were calculated. The face also has to hold over one atom a nm² of each of its foreign elements, even if only in whole ligands, so a solid may be favoured within a window too. Of several, the one that gains most for each of its atoms is named, though another may be more stable. All four functionals put every checked deposition from a halide, a carbonyl or RuO4 too far uphill, by about half of its enthalpy's mean size, so a lack of growth, or etching, may be false even where they agree.", "doubt": "The precursor's carbon has no sink in the model's main runs, so any that stays shuts the face, and limits the growth by assumption. A lack of deposition by the precursor alone, or a window's upper end, is therefore no sign that it's stable. In the other limit, if its carbon can also become graphite with no barrier, which may be too easy, the precursor alone first goes on depositing at 625 °C in rev-vdW-DF2. Only bare C atoms and chains become graphite, so any other fragments can jam the face, and delay that by over 100 K. Near or below the simulated amounts of O*, DFT's layers rebuild the face or react, so their saturation is unsure, and a real face may go on reacting.", "rev-vdW-DF2": {"outcomes": {"50 to 75 °C": "no growth of Mo, with solid C favoured", "100 to 200 °C": "no growth of Mo, with solid MoO2 favoured", "225 to 275 °C": "no growth of Mo, with solid C favoured", "300 to 650 °C": "no growth of Mo, with solid MoO2 favoured"}, "°C": [100, 150, 200, 250, 300, 350, 400], "Mo in a cycle": [0, 0, 0, 0, 0, 0, 0], "Mo from the precursor alone, with no sink for its carbon": [0, 0, 0, 0, 0, 0, 0], "Mo from the precursor alone, if its residues can form solids, and its carbon graphite, with no barrier": [0, 0, 0.011, 0, 0, 0, 0], "C left in broken ligands by its first dose": [5.0, 6.1, 9.4, 9.3, 9.2, 9.0, 9.0], "at_400_°C_where_the_cycles_give_no_growth": {"left_on_each_nm2": {"O*": 15}}}, "r²SCAN+rVV10": {"outcomes": {"50 to 100 °C": "no growth of Mo, with solid C favoured", "125 to 650 °C": "no growth of Mo, with solid MoO2 favoured"}, "°C": [100, 150, 200, 250, 300, 350, 400], "Mo in a cycle": [0, 0, 0, 0, 0, 0, 0], "Mo from the precursor alone, with no sink for its carbon": [0, 0, 0, 0, 0, 0, 0], "Mo from the precursor alone, if its residues can form solids, and its carbon graphite, with no barrier": [0, 0.014, 0.014, 0, 0, 0, 0], "C left in broken ligands by its first dose": [5.1, 5.8, 9.4, 9.3, 9.3, 9.1, 9.0], "at_400_°C_where_the_cycles_give_no_growth": {"left_on_each_nm2": {"O*": 15}}}, "optB88-vdW": {"outcomes": {"50 °C": "no growth of Mo, with solid C favoured", "75 to 150 °C": "no growth of Mo, with solid MoO2 favoured", "175 to 300 °C": "no growth of Mo, with solid C favoured", "325 to 650 °C": "no growth of Mo, with solid MoO2 favoured"}, "°C": [100, 150, 200, 250, 300, 350, 400], "Mo in a cycle": [0, 0, 0, 0, 0, 0, 0], "Mo from the precursor alone, with no sink for its carbon": [0, 0, 0, 0, 0, 0, 0], "Mo from the precursor alone, if its residues can form solids, and its carbon graphite, with no barrier": [0, 0.0066, 0, 0, 0, 0], "C left in broken ligands by its first dose": [5.7, 9.7, 9.6, 9.3, 9.1, 8.8, 8.9], "at_400_°C_where_the_cycles_give_no_growth": {"left_on_each_nm2": {"O*": 16}}}, "RPBE": {"outcomes": {"50 to 200 °C": "no growth of Mo, with solid C favoured", "225 to 650 °C": "no growth of Mo, with solid Mo4O11 favoured"}, "°C": [100, 150, 200, 250, 300, 350, 400], "Mo in a cycle": [0, 0, 0, 0, 0, 0, 0], "Mo from the precursor alone, with no sink for its carbon": [0, 0, 0, 0, 0, 0, 0], "Mo from the precursor alone, if its residues can form solids, and its carbon graphite, with no barrier": [0, 0, 0, 0, 0, 0, 0], "C left in broken ligands by its first dose": [5.4, 7.1, 6.7, 5.6, 4.7, 4.5, 4.4], "at_400_°C_where_the_cycles_give_no_growth": {"left_on_each_nm2": {"O*": 14}}}, "rev-vdW-DF2, if every adsorbate crowds every other": {"50 °C": "no growth of Mo, with solid MoO2 favoured", "75 to 325 °C": "no growth of Mo, with solid C favoured", "350 to 650 °C": "no growth of Mo, with solid MoO2 favoured"}}, "one_simulated_cycle": {"about": "Cycle 3 of rev-vdW-DF2's simulation at 400 °C, on each nm². Only the largest amounts are given.", "doses": [{"dose": "MoO2(acac)2", "gases_given_off_less_taken_up": {"O2(g)": 0.025}, "left_after_its_purge": {"O*": 15}}, {"dose": "O2", "gases_given_off_less_taken_up": {"O2(g)": -0.025}, "left_after_its_purge": {"O*": 15}}]}, "simulated_window_up_to_400_°C": {"rev-vdW-DF2": "none", "r²SCAN+rVV10": "none", "optB88-vdW": "none", "RPBE": "none", "agreement": "No functional has one.", "rev-vdW-DF2, if every adsorbate crowds every other": "none"}}